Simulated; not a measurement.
{"film": "amorphous In–Ga–Zn oxide (In:Ga:Zn = 1:4:1)", "defect": "an oxygen vacancy", "method": "Plane-wave PAW DFT in VASP 6.6.1, with the potentials In_d, Ga_d_GW, Zn, O and H, at 450 eV, in a periodic amorphous cell of about 72 metal atoms, made self-consistent at the one k-point (¼, ¼, ¼). Each run begins with a rough one in PBEsol, which in a charged cell gives a BRMIX warning, as it starts from neutral atoms. Every run is a single point at a structure that r²SCAN relaxed in our DFT code, in a cell that a learned potential had quenched. A defect's structure is a minimum from a search about one site. It needn't be the lowest there, nor its charge the stable one. The cell has one defect for about 100 O, and a uniform background cancels any charge. Its O are matched to the perfect film's by the least movement, which also names any vacant site, and a distance from the defect is from the nearest of that site and its H. The O K edge is the absorption of X-rays by one O's 1s electron, in the dipole approximation, as the mean of three polarisations. The cell is made self-consistent, without spin, with a whole 1s electron or half of one taken from that O and from the cell, in the meta-GGA r²SCAN or LAK. With that density held, the empty levels are found at four special k-points. A line's energy is its level, plus the cost in total energy of the whole hole in the same functional, plus one constant for each method, which puts crystalline ZnO's highest peak at 537.6 eV, the median of seven published spectra, which span 1.1 eV. Lines are Gaussians, 1 eV wide at half height, and there are no vibrations or excitations of a second electron. Everything is for 528 to 548 eV. The edge is where the cross-section first reaches 0.25 Mb, the mean energy is weighted by it, and a peak is a maximum that stands out by 3% of the highest. An initial-state shift is the depth of r²SCAN's 1s level with no hole, less the mean in the perfect cell. For that, the levels of the half of the atoms that lie furthest from the defect are aligned with the perfect cell's. The O is the hydroxyl's, or at a vacancy the one within 4 Å whose level the vacancy changes most, up or down. It's compared with the O at the same site of the perfect film. A film's spectrum would be the mean over all its O. In, Ga and Zn count as bonded to O within 2.65, 2.35 and 2.5 Å, and to H within 2.45, 2.2 and 2.25, and H to O within 1.3.", "film's_making": "The film is modelled by 8 cubic, periodic and stoichiometric cells of 174 atoms, with no surface and no hydrogen of their own. A learned potential cooled each from a melt, at 10 K/ps from 1,900 to 700 K, at no pressure. r²SCAN relaxed the cells to zero pressure, though a cube keeps a shear stress of about 1 GPa, and aged them: it put a vacancy (neutral, and +2) or a proton at each O, or a hydride beside each metal atom, relaxed, undid that and relaxed again, and kept any form that was over 0.04 eV lower with no O–O or metal–metal bond. A wider search can still find lower ones. A sputtered or ALD film isn't made so, and its structure may differ.", "known_errors": "At three sites in r²SCAN with a whole hole, a 3×3×3 mesh in place of the four k-points changed the cross-section by 1% on average, and moved the edge and peaks by at most 0.1 eV, though a faint peak can come or go. No larger cell was tried, and no second code has repeated a spectrum.", "lab_check": "Six measured peaks of crystalline β-Ga₂O₃, In₂O₃ and Mg(OH)₂ were compared with our nearest ones. On the scale that we had fixed beforehand, from the highest peaks of ZnO and MgO, r²SCAN's with a whole hole were 1.0 eV off on average, or 30% of the peaks' spacing, which misses our bar of 15%. That matched different peaks of MgO, so after seeing the spectra we set the scale here on ZnO alone. On it the miss is 0.5 eV (15%) with a whole hole in either functional, which is no fresh test. Half a hole does as well on the oxides, but gives no separate first peak in the hydroxide. The heights weren't checked, and we found no measured spectrum of a film like these or of a defect.", "series": "O K edges: oxygen vacancies in amorphous In–Ga–Zn oxide (In:Ga:Zn = 1:4:1)", "cell": {"name": "cell 1, site 78", "atoms_with_no_defect": "In12 Ga48 Zn12 O102", "side_Å": 12.91, "film's_density_g/cm³": 5.53}, "charge": "0", "metals_about_the_vacant_site_in_the_perfect_film": "InGa2", "atoms_within_4_Å_of_the_defect_or_described_below,_by_their_numbers_in_this_cell,_xyz_in_Å": "the vacant site: 0.00 0.00 0.00; In 11: -1.01 0.33 -0.26; Ga 39: 1.20 -0.93 0.31; O 83: 0.08 2.46 -0.77; O 138: -2.20 -0.99 1.26; O 101: 1.47 -2.00 -1.23; O 130: -1.64 1.88 1.24; O 72: 0.69 -1.97 1.85; O 99: 2.90 -0.17 0.66; O 142: -2.63 1.08 -1.35; Ga 17: -0.11 3.03 0.95; Ga 21: -1.13 -1.91 2.41; O 89: -0.23 -0.39 -3.33; O 143: 2.62 0.98 -1.91; Ga 28: 1.77 2.56 -1.38; Zn 65: 1.72 -0.85 -2.87; O 85: 1.38 2.69 1.96", "about_this_form": ["The film doesn't go back once this defect is undone, so its changes include a lasting rearrangement."], "O": "atom 130", "is": "the most changed O within 4 Å", "neighbours_(and_how_many_O_each_metal_has)": "Ga at 1.93 Å (4 O), Zn at 1.97 Å (4 O), In at 2.24 Å (5 O), In at 2.25 Å (4 O)", "from_the_defect_Å": 2.79, "in_the_perfect_film": "Ga at 1.84 Å (4 O), In at 2.03 Å (5 O), Zn at 2.07 Å (5 O)", "moved_from_there_Å": 0.61, "initial-state_shift_in_r²SCAN_eV": 0.49, "of_which_the_change_from_the_perfect_film_eV": 0.65, "absorption_in_the_perfect_film": {"cross-section_in_Mb_at_every_0.5_eV_from_528_eV": {"r²SCAN, whole hole": "0.00 0.00 0.00 0.00 0.00 0.01 0.03 0.09 0.21 0.37 0.60 0.87 0.96 0.91 0.83 0.72 0.76 0.81 0.79 0.75 0.73 0.77 0.72 0.69 0.71 0.66 0.58 0.50 0.42 0.38 0.35 0.32 0.31 0.33 0.35 0.35 0.35 0.35 0.37 0.42 0.47", "r²SCAN, half a hole": "0.00 0.00 0.00 0.00 0.00 0.02 0.06 0.13 0.23 0.33 0.54 0.81 0.88 0.85 0.79 0.77 0.85 0.95 0.96 0.83 0.83 0.90 0.89 0.91 0.92 0.87 0.77 0.65 0.57 0.52 0.45 0.40 0.40 0.41 0.42 0.42 0.40 0.40 0.43 0.48 0.52", "LAK, whole hole": "0.00 0.00 0.00 0.00 0.00 0.01 0.04 0.11 0.22 0.38 0.62 0.87 0.94 0.90 0.81 0.71 0.73 0.73 0.71 0.71 0.73 0.75 0.69 0.65 0.67 0.64 0.57 0.49 0.41 0.38 0.35 0.31 0.30 0.32 0.34 0.35 0.35 0.35 0.37 0.41 0.46"}, "peaks_in_eV_(and_Mb)": {"r²SCAN, whole hole": "533.9 (0.97), 536.4 (0.81), 538.5 (0.77)", "r²SCAN, half a hole": "533.9 (0.88), 536.8 (0.97), 539.8 (0.92)", "LAK, whole hole": "533.9 (0.94), 536.2 (0.74), 538.4 (0.75)"}, "edge_eV": {"r²SCAN, whole hole": 532.15, "r²SCAN, half a hole": 532.13, "LAK, whole hole": 532.1}, "mean_energy_eV": {"r²SCAN, whole hole": 538.75, "r²SCAN, half a hole": 539.08, "LAK, whole hole": 538.74}}, "absorption_with_the_defect": {"cross-section_in_Mb_at_every_0.5_eV_from_528_eV": {"r²SCAN, whole hole": "0.00 0.00 0.00 0.00 0.00 0.00 0.03 0.12 0.31 0.67 0.95 0.84 0.74 0.79 0.76 0.69 0.64 0.61 0.68 0.88 1.03 0.96 0.77 0.60 0.48 0.48 0.52 0.52 0.50 0.43 0.39 0.40 0.41 0.40 0.37 0.33 0.31 0.29 0.30 0.31 0.33", "r²SCAN, half a hole": "0.00 0.00 0.00 0.00 0.00 0.01 0.06 0.16 0.31 0.61 0.96 0.98 0.81 0.79 0.78 0.74 0.69 0.65 0.70 0.91 1.22 1.31 1.06 0.73 0.61 0.62 0.64 0.67 0.61 0.53 0.52 0.53 0.53 0.48 0.42 0.38 0.36 0.35 0.36 0.37 0.39", "LAK, whole hole": "0.00 0.00 0.00 0.00 0.00 0.00 0.04 0.14 0.36 0.71 0.91 0.77 0.73 0.76 0.71 0.65 0.62 0.61 0.65 0.83 0.98 0.94 0.76 0.57 0.46 0.47 0.51 0.51 0.49 0.43 0.39 0.39 0.40 0.39 0.35 0.32 0.30 0.29 0.30 0.31 0.32"}, "peaks_in_eV_(and_Mb)": {"r²SCAN, whole hole": "533.1 (0.95), 534.6 (0.79), 538.1 (1.04), 541.5 (0.52)", "r²SCAN, half a hole": "533.2 (1.03), 538.4 (1.33), 541.4 (0.67)", "LAK, whole hole": "533.0 (0.91), 534.4 (0.76), 538.1 (0.99), 541.5 (0.51)"}, "edge_eV": {"r²SCAN, whole hole": 531.88, "r²SCAN, half a hole": 531.84, "LAK, whole hole": 531.79}, "mean_energy_eV": {"r²SCAN, whole hole": 538.55, "r²SCAN, half a hole": 538.8, "LAK, whole hole": 538.53}}, "change_from_the_perfect_film_eV": {"edge": {"r²SCAN, whole hole": -0.27, "r²SCAN, half a hole": -0.29, "LAK, whole hole": -0.31}, "mean energy": {"r²SCAN, whole hole": -0.2, "r²SCAN, half a hole": -0.28, "LAK, whole hole": -0.21}}, "run_times": ["r²SCAN ground state, with core levels and field gradients, in VASP, 2 runs (173 to 174 atoms): 453 to 471 s each on 16 vCPUs (AMD EPYC, Intel Xeon).", "r²SCAN single point with a core hole, and its absorption at that density, in VASP, 2 runs (173 to 174 atoms): 2,354 to 3,047 s each on 16 vCPUs (AMD EPYC).", "r²SCAN single point with half a core hole, and its absorption at that density, in VASP, 2 runs (173 to 174 atoms): 2,096 to 3,649 s each on 16 vCPUs (AMD EPYC, Intel Xeon).", "LAK single point with a core hole, and its absorption at that density, in VASP, 2 runs (173 to 174 atoms): 2,395 to 2,565 s each on 16 vCPUs (AMD EPYC, Intel Xeon).", "LAK ground state, with core levels and field gradients, in VASP, 2 runs (173 to 174 atoms): 513 to 781 s each on 16 vCPUs (AMD EPYC, Intel Xeon)."]}